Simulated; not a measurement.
{"formula": "Ta7Ir6B8", "space_group": "P6/m", "property": "electric field gradients and quadrupole couplings", "method": {"name": "r²SCAN", "program": "dft", "known_error": "These runs use's own PAW data, which differ from the ground state's."}, "notes": ["The gradients are for atoms at rest. Vzz is the tensor's principal value of largest size. A coupling is the size of eQVzz/h, for the isotope's tabulated quadrupole moment Q (Stone, IAEA, INDC(NDS)-0833, 2021). A site's number counts its element's sites in the structure's order.", "Spin–orbit coupling is left out, which can move the gradients at and beside Ta and Ir. In our tests it moved some heavy elements' by next to nothing, and Bi's in Bi₂Se₃ by over half."], "caution": "Some of these results are doubtful; see the notes after them.", "values": {"sites": {"Ta1": {"Vzz_1e21_V_per_m2": 9.14, "asymmetry": 0.0, "isotope": "181Ta", "quadrupole_coupling_size_MHz": 701, "highest_NQR_line_MHz": 150}, "Ta2": {"Vzz_1e21_V_per_m2": -8.97, "asymmetry": 0.99, "isotope": "181Ta", "quadrupole_coupling_size_MHz": 687, "highest_NQR_line_MHz": 132}, "Ir": {"Vzz_1e21_V_per_m2": -5.86, "asymmetry": 0.7, "Vzz_axis": "at right angles to c", "isotope": "191Ir", "quadrupole_coupling_size_MHz": 116, "highest_NQR_line_MHz": 62.4}, "B1": {"Vzz_1e21_V_per_m2": -0.45, "asymmetry": 0.0, "isotope": "11B", "quadrupole_coupling_size_MHz": 0.441, "highest_NQR_line_MHz": 0.221}, "B2": {"Vzz_1e21_V_per_m2": 0.42, "asymmetry": 0.34, "isotope": "11B", "quadrupole_coupling_size_MHz": 0.408, "highest_NQR_line_MHz": 0.208}}}, "structure": {"cell": {"a": 9.228, "c": 3.384}, "sites": [["Ta", "1a", 0, 0, 0], ["Ta", "6j", 0.0818, 0.3607, 0], ["Ir", "6k", 0.1542, 0.6407, 0.5], ["B", "2c", "1/3", "2/3", 0], ["B", "6k", 0.0683, 0.8428, 0.5]], "relaxed_in": "r²SCAN", "starting_structure": "a calculated one from the Materials Cloud three-dimensional crystals database, as copied in the data set Massive Atomic Diversity"}, "ground_state": {"method": "r²SCAN", "program": "dft", "energy_above_hull_meV_per_atom": 68, "magnetic_order": "none"}, "notes_on_the_results": {"notes": ["By Löwdin's projections in the DFT code, Ir's d orbitals hold 7.84 electrons, and dxy + dx²−y² − (dxz + dyz)/2 − dz² is +0.08, with z along the axis of Vzz. These counts move charge from anions to cations, so they compare only between sites with like neighbours, and to about 0.03 electron. A positive imbalance makes Vzz more positive, but uneven p orbitals, which aren't counted, often outweigh it.", "The gradient at Ir is less sure than the known error says.", "At Ta1, Ta2, B1 and B2, a coarser mesh of k-points may change the gradient by up to a quarter, or by 0.04 × 10²¹ V/m² where it is small.", "Where the asymmetry is near 1, Vzz's sign and axis say little."]}, "run_times": {"this_property": ["r²SCAN single point with electric field gradients (21 atoms, 931 k-points): 2.6 min on 4 vCPUs (Intel Xeon).", "r²SCAN single point with electric field gradients on a coarser k-mesh as a check (21 atoms, 540 k-points): 1.8 min on 4 vCPUs (Intel Xeon).", "r²SCAN single point (21 atoms, 540 k-points): 17 s on 16 vCPUs (Intel Xeon).", "Together these used 22 vCPU-minutes."]}}